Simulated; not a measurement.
{"series": "Capture at the levels of N_O–Sn_Si in α-quartz SiO₂", "what_changes": "the charge", "about": "These values are gathered from the members' own records, and the series may have further members that aren't given here. A pair of members is compared in the methods that have both. The methods disagree on it if two put it in opposite orders, each by more than any stated margin, and it's otherwise too close to tell if one is within that margin. Signs are counted likewise. A percentage is null where the mean size is within the margin. Agreement between methods doesn't show that they're right.", "quantities": [{"quantity": "the level above the valence band, in eV", "methods_and_checks": ["DFT, in supercells of 120 to 224 sites, with the screened hybrid HSE06, r²SCAN with 1/ε∞ of exact exchange (DD-r²SCAN), the middle-range hybrid HISS and plain r²SCAN. Each has its own band edges and its own curves, along the line between the two charges' minima. A small v is a vacancy. HSE06's levels passed their lab check, missing 55 measured ones, mostly in Si, Ge and GaN, by 0.13 eV on average (10% of the gap), while HISS's and r²SCAN's failed it. HSE06's differences within a host missed by 0.14 eV, nearly their own mean size, its only three in oxides were about 0.4 eV too shallow, and no gate oxide or silicon nitride was checked."], "members": [{"member": "(+1/0)", "note": "Its own record has further notes. The search for starts, in HSE06 or r²SCAN, met a state well under its own lowest N_O–Sn_Si(+1), at this charge or another, in which the host had rearranged further or another defect had formed. That state wasn't taken as a start.", "HSE06": 1.23, "DD-r²SCAN": 2.98, "HISS": 1.91, "r²SCAN": 0.4}, {"member": "(0/-1)", "note": "Its own record has further notes.", "HSE06": 3.63, "DD-r²SCAN": 5.52, "HISS": 4.42, "r²SCAN": 2.77}], "agreement": {"margin": 0.03, "all methods": {"on_each_member's_sign": {"agree": 2, "disagree": 0}, "on_each_pair's_order": {"disagree": 0}}, "DD-r²SCAN against HSE06": {"on_each_member's_sign": {"agree": 2, "disagree": 0}, "on_each_pair's_order": {"disagree": 0}, "mean_difference": 1.82, "mean_absolute_difference_as_percent_of_the_mean_size": 74.9, "mean_absolute_difference_in_changes_between_members_as_percent_of_their_mean_size": 5.8}, "HISS against HSE06": {"on_each_member's_sign": {"agree": 2, "disagree": 0}, "on_each_pair's_order": {"disagree": 0}, "mean_difference": 0.735, "mean_absolute_difference_as_percent_of_the_mean_size": 30.2, "mean_absolute_difference_in_changes_between_members_as_percent_of_their_mean_size": 4.6}, "r²SCAN against HSE06": {"on_each_member's_sign": {"agree": 2, "disagree": 0}, "on_each_pair's_order": {"disagree": 0}, "mean_difference": -0.845, "mean_absolute_difference_as_percent_of_the_mean_size": 34.8, "mean_absolute_difference_in_changes_between_members_as_percent_of_their_mean_size": 1.2}}}, {"quantity": "the mean of the two charges' relaxation energies, in eV", "methods_and_checks": ["DFT, in supercells of 120 to 224 sites, with the screened hybrid HSE06, r²SCAN with 1/ε∞ of exact exchange (DD-r²SCAN), the middle-range hybrid HISS and plain r²SCAN. Each has its own band edges and its own curves, along the line between the two charges' minima. A small v is a vacancy. These missed their lab check: 20 in HSE06, mostly in GaN, were too large by 0.17 eV on average (53% of their mean), as an offset and not a factor, though changes within a host were good to 28%."], "members": [{"member": "(+1/0)", "note": "Its own record has further notes. In r²SCAN the relaxation energy of N_O–Sn_Si(+1) is from a calculated point that the curves leave out, where the carrier has partly spread.", "HSE06": 1.64, "DD-r²SCAN": 1.8, "HISS": 1.78}, {"member": "(0/-1)", "note": "Its own record has further notes.", "HSE06": 1.21, "DD-r²SCAN": 1.28, "HISS": 1.27, "r²SCAN": 1.16}]}, {"quantity": "the classical barrier to capturing a hole, in eV, where the level is in the gap and the curves give one under 2.5", "methods_and_checks": ["DFT, in supercells of 120 to 224 sites, with the screened hybrid HSE06, r²SCAN with 1/ε∞ of exact exchange (DD-r²SCAN), the middle-range hybrid HISS and plain r²SCAN. Each has its own band edges and its own curves, along the line between the two charges' minima. A small v is a vacancy. These missed their lab check: half of 16 in HSE06 were 0.12 to 2.3 eV where the measured activation energy is under 0.09, so a high one doesn't show that the real capture is slow."], "members": [{"member": "(+1/0)", "note": "Its own record has further notes. r²SCAN's rests on an extended curve.", "HSE06": 0.01, "HISS": 0.02}, {"member": "(0/-1)", "note": "Its own record has further notes. r²SCAN's rests on an extended curve."}]}]}